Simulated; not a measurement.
{"formula": "BaB2S4", "space_group": "Cccm", "property": "relaxed structure and formation energy", "method": {"name": "r²SCAN", "program": "dft", "known_error": "On compounds other than oxides and halides in our tests, it missed measured formation enthalpies by 0.06 eV per atom and volumes by 1.6% on average. Its competing phases and elements may have used any of our builds. Put on one zero, their energies agreed within 0.13 meV per atom in nine of ten, but about one magnetic run in fifty ended in another state."}, "notes": ["A learned potential took the relaxation's first steps, and DFT finished it. No distortion of lower symmetry was looked for, except any that an order of spins or orbitals brings, so the crystal may be unstable against one.", "The hull is built from a list of measured and predicted phases of these elements, in the same method. Most of those were relaxed by a learned potential and then loosely by DFT, which in a few left the potential's cell as it was.", "A label such as S1 counts that element's sites, in the structure's order.", "The formation energy is relative to bcc Ba, α-rhombohedral B and orthorhombic S₈.", "The gap in r²SCAN is typically 20 to 30% too narrow, by our tests."], "values": {"formation_energy_eV_per_atom": -1.124, "energy_above_hull_meV_per_atom": 30, "cohesive_energy_eV_per_atom": 4.87, "band_gap_eV": 2.61, "gap_is_direct": false, "least_direct_gap_eV": 2.78, "density_g_per_cm3": 3.16, "volume_Å3_per_atom": 21.59, "magnetic_order": "none", "dimensions_of_bonding": 3, "is_polar": false, "nearest_neighbours_Å": {"B–S": 1.93, "Ba–S": 3.24}, "neighbours": {"Ba": "8 S at 3.24 Å", "B": "4 S (1 at 1.93, 2 at 1.94 and 1 at 1.95 Å)", "S1": "2 B at 1.94 Å (85° apart) and 2 Ba at 3.24 Å", "S2": "2 B at 1.93 and 1.95 Å (85° apart) and 2 Ba at 3.24 Å"}, "lowest_mixture_of_other_formulas": [{"formula": "BaB4S7", "space_group": "Pmn2_1", "share_of_atoms": 0.686, "formation_energy_eV_per_atom": -0.867, "structure_is_from": "Alexandria"}, {"formula": "Ba3B2S6", "space_group": "C2/c", "share_of_atoms": 0.314, "formation_energy_eV_per_atom": -1.667, "structure_is_by_analogy": true}], "energy_above_that_mixture_meV_per_atom": -6}, "measured": ["Measured on BaB2S4 (Cc): volume 20.99 Å³/atom (diffraction)."], "structure": {"cell": {"a": 5.219, "b": 10.753, "c": 10.772}, "sites": [["Ba", "4a", 0, 0, 0.25], ["B", "8l", 0.0001, 0.252, 0], ["S", "8k", 0.25, 0.25, 0.133], ["S", "8l", 0.2481, 0.8832, 0]], "relaxed_in": "r²SCAN", "before_relaxation": {"source": "a calculated one from the Alexandria database", "space_group": "Cccm", "cell": {"a": 5.235, "b": 10.856, "c": 10.868}, "sites": [["Ba", "4a", 0, 0, 0.25], ["B", "8l", 0.0002, 0.2524, 0], ["S", "8k", 0.25, 0.25, 0.1319], ["S", "8l", 0.247, 0.8819, 0]]}}, "notes_on_the_results": {"notes": ["Through its 8 S, Ba shares edges with 2 Ba and 4 B, and corners with 4 Ba and 8 B. Through its 4 S, B shares edges with 2 Ba and 2 B, and corners with 4 Ba.", "The crystal lies 30 meV per atom above another structure of this formula, a measured one (COD 1510637) in space group Cc. That structure has a formation energy of −1.154 eV per atom and 21.7 Å³ per atom, and is listed with 14 atoms in its primitive cell. On its own mesh of k-points, that structure's gap is 3.1 eV in r²SCAN.", "No moments survive from a start with parallel spins.", "The band gap is indirect, from Γ to the zone-boundary point k = (0, 1, 0). The least direct gap lies at the zone-boundary point k = (0, 1, 0). Here k is in the reciprocal axes of the conventional cell."]}, "run_times": {"relaxation_and_ground_state": ["The learned potential PET-MAD, first guess at the structure, which DFT may not use (14 atoms): 14 s on 4 vCPUs (AMD EPYC).", "r²SCAN single point, 2 runs (14 atoms): 16 s (48 k-points, spin-polarised) and 16 s (144 k-points) on 4 vCPUs (AMD EPYC).", "r²SCAN relaxation (14 atoms, 48 k-points, 4 steps): 13 s on 4 vCPUs (AMD EPYC).", "r²SCAN single point with band energies (14 atoms, 48 k-points, bands at 56 k-points): 7 s on 16 vCPUs (AMD EPYC).", "r²SCAN single point with band energies (14 atoms, 48 k-points, bands at 8 k-points): 11 s on 4 vCPUs (AMD EPYC).", "Together these used 6.5 vCPU-minutes."]}}